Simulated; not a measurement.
{"property": "capture of carriers at a defect's level", "host": "α-quartz SiO₂", "formula": "SiO2", "space_group": "P3_221", "defect": "an interstitial F next to an interstitial H", "symbol": "F_i–H_i", "level": "(+1/0)", "method": "Every value is calculated by DFT, and not measured, in our plane-wave PAW DFT code. Each is under its method's name: the screened hybrid HSE06; DD-r²SCAN, which is r²SCAN with a share of 1/ε∞ = 0.417 of unscreened exact exchange; the middle-range hybrid HISS; or plain r²SCAN, whose gap is too narrow. The cell has 144 sites, on r²SCAN's lattice, with one mean-value k-point and smooth cutoffs centred on 510 eV (HSE06 and HISS) and 570 eV (DD-r²SCAN and r²SCAN). Each charge's start came from a search of many sites, shapes and spins in r²SCAN and HSE06, on an earlier build. HSE06 relaxed those starts. To find two states that a downhill path joins, one charge's structure is then given the other charge and relaxed. Each method relaxed both states at those spins, and followed each along the line through the minima, with closed shells kept unpolarised. Lower electronic states were searched for at both minima's structures, and not at the other points. The points take a looser SCF tolerance than the default, which moved a test's energy by under 0.2 meV. Where the carrier leaves its orbital on the defect, the difference of the two curves is extended as a straight line. Levels have Kumagai and Oba's correction (Phys. Rev. B 89, 195205), and count from that method's own band edges. The ions beyond the cell are added, as a second vibration that a point charge displaces, to the relaxation energies, Huang–Rhys factors, light, barriers and cross-sections. Cross-sections follow Alkauskas, Yan and Van de Walle (Phys. Rev. B 90, 075202), on each method's anharmonic curves. All take HSE06's electron–phonon coupling with the bands within 26 meV of the edge, uncorrected for the cell's charge, and a point charge's Sommerfeld factor at HSE06's harmonic mean mass. That analysis is by our own code. There is no spin–orbit coupling, dispersion term, vibrational entropy or narrowing of the gap by vibrations.", "lab_check": {"result": "This kind missed most of the marks that were set before it was compared with measurements. Only its levels passed. The figures are HSE06's, mostly for Si, Ge and GaN, and no gate oxide or silicon nitride was checked.", "levels": "Passed in HSE06 and DD-r²SCAN, and missed in the other two. 55 of 57 were found, and missed by 0.13 eV on average (10% of the gap), and by up to 0.67. DD-r²SCAN's missed by 0.13, HISS's by 0.18 and r²SCAN's by 0.28. Differences within a host missed by 0.14 eV, which is 90% of their mean size, though those over 0.2 eV had the right sign in 93% of pairs. The only three in oxides (Ga₂O₃ and ZnO) were all about 0.4 eV too shallow (34 to 71% of their depth). HSE06's gaps of GaN and AlN are 8% too narrow, and the other hybrids' 5 to 16% too wide. Oxides' gaps may be further off.", "relaxation_energies": "Missed. 20 were too large by 0.17 eV on average (53% of the measured mean), as an offset and not a factor, and the other hybrids' were larger still. In GaN about 0.07 eV of that comes from how the measured ones are defined. Changes within a host were good to 28%, and those over 0.1 eV had the right sign in 96% of pairs. Ten phonon energies were 37% too low, largely as they leave out the ions beyond the cell.", "light": "Missed. All 16 energies were too low, by 0.45 eV on average (17%; DD-r²SCAN's missed by 12% and HISS's by 11%) and by up to 1.3 in ZnO, though changes over 0.2 eV within a host all had the right sign. Ten widths in GaN were within 11% on average, but their order was unreliable.", "cross_sections": "Missed badly. 30 of 44 got a value. The 16 that release under three times their relaxation energy were off by a median factor of 10, and by up to 10⁵. The other 14 were off by a median factor of about 6,000, and by up to 10¹⁰ or more, nearly all too low, as were all 7 at attractive centres.", "barriers": "Missed. The cross-sections' own had a value for only 11, which missed by 0.02 eV on average, or as much as their size. Of the 16 classical barriers on the curves, 8 were under 0.1 eV, and the rest were 0.12 to 2.3 eV. So a high barrier or a small cross-section here doesn't show that the real capture is slow."}, "known_error": "A random sample, of 69 levels of 25 defects, was repeated in HSE06 in a cell about twice as large, at one k-point. In gaps over 2 eV the levels moved by 0.3% of the gap on average, the relaxation energies by 1.5% of their mean and the barriers by 5% of theirs. In narrower gaps those were 1.3%, 7% and 27%, the last mostly in a few cases. Cross-sections typically moved under twofold, but at worst by over 10⁵ (in Ge). By the later, fuller set of those repeats, about one in nine distances between the minima, and one in seven Huang–Rhys factors, moved by 10% or more. Searching 26 crossings in all coordinates changed their barriers by about 20% of their mean, and lowered 5 by over 0.1 eV. In a small cell, VASP's HSE06 repeated 172 sums of the two relaxation energies to 0.3% of their mean in the wider gaps, and to 0.5% in the narrower. In one more it ended in another electronic state, and was 55% higher. A barrier that rests on an extended curve is rough. Searching 61 defects again, with three times the random moves, found a lower state at 7 of their 183 stable charges (4%).", "definitions": "Q is the mass-weighted distance along the straight line from the higher charge's minimum (x = 0) to the lower's (x = 1). A charge's relaxation energy is its energy at the other's structure above its own minimum. Its phonon energy is from the cell's curvature along Q about that minimum, and its Huang–Rhys factor counts the phonons in its relaxation. A barrier on the curves is the least classical energy at which the two states meet, with the carrier at its band's edge. Tunnelling or a crossing off the line can make a real activation energy far lower, and a repulsive centre's field adds to it. Marcus's is (released − λ)²/4λ, for the mean relaxation energy λ, where the two are within twofold. A capture is inverted if it releases more than the final charge's relaxation energy. Light's energies are vertical ones, between the level and that band's edge. They're given where they lie in the gap and both charges keep the carrier on the defect, and don't show that it glows. A width is at half height, for a Gaussian. It takes one vibration along the line for all those in the cell, and so is narrower than they would give wherever soft and stiff ones both take part. A cross-section is for direct capture by many phonons alone, into one final structure, and is the coefficient over √(3kT/m), with the density-of-states mass. It leaves out capture through excited or hydrogen-like states, other vibrations, Auger capture and light, so a real one can be far larger. The carrier is taken to be in its band, though many oxides trap holes by themselves. A host's atom between the sites, with an empty site beside it, has sometimes just swung aside by about 1 Å, with its bonds whole. A small v is a vacancy.", "notes_with_values_in_HSE06_unless_they_name_another_method": ["Some of these results are doubtful; see the notes after them."], "band_gap_eV": {"HSE06": 7.82, "DD-r²SCAN": 10.58, "HISS": 8.97, "r²SCAN": 6.61}, "level_above_valence_band_eV": {"HSE06": -0.1, "DD-r²SCAN": 1.45, "HISS": 0.34}, "distance_between_the_minima_u½Å": {"HSE06": 2.64, "DD-r²SCAN": 3.21, "HISS": 3.29}, "longest_move_of_an_atom_Å": {"HSE06": 0.24, "DD-r²SCAN": 0.26, "HISS": 0.26}, "part_of_each_relaxation_energy_from_ions_beyond_the_cell_eV": 0.33, "states": [{"charge": 1, "net_spin_μB": 1, "structure_in_HSE06": "One F lies between the sites, with 1 Si at 1.62 Å. One H lies between the sites, with 1 O at 0.96 Å. Those two atoms are 4.43 Å apart. Of the host's other atoms, these have drawn apart: O–Si from 1.61 to 2.40 Å.", "relaxation_is_a_rough_one_from_an_extended_curve_in": "HSE06, DD-r²SCAN and HISS", "relaxation_energy_eV": {"HSE06": 1.0, "DD-r²SCAN": 1.59, "HISS": 1.52}, "phonon_energy_meV": {"HSE06": 23, "DD-r²SCAN": 31, "HISS": 29}, "Huang_Rhys_factor": {"HSE06": 31.0, "DD-r²SCAN": 43.0, "HISS": 43.0}}, {"charge": 0, "net_spin_μB": 0, "structure_in_HSE06": "One F lies between the sites, with 1 Si at 1.60 Å. One H lies between the sites, with 1 O at 0.97 Å. Those two atoms are 4.36 Å apart. Of the host's other atoms, these have drawn apart: O–Si from 1.61 to 2.33 Å.", "relaxation_energy_eV": {"HSE06": 1.24, "DD-r²SCAN": 2.14, "HISS": 2.04}, "phonon_energy_meV": {"HSE06": 33, "DD-r²SCAN": 43, "HISS": 41}, "Huang_Rhys_factor": {"HSE06": 30.0, "DD-r²SCAN": 45.0, "HISS": 45.0}}], "electron_capture": {"reaction": "F_i–H_i(+1) + e⁻ → F_i–H_i(0)", "centre": "attractive", "energy_released_eV": {"HSE06": 7.92, "DD-r²SCAN": 9.13, "HISS": 8.63}, "barrier_on_the_curves_eV": {"HSE06": "over 2.5", "DD-r²SCAN": "over 2.5", "HISS": "over 2.5"}, "Marcus's_barrier_eV": {"HSE06": "over 2.5", "DD-r²SCAN": "over 2.5", "HISS": "over 2.5"}, "emitted_light_eV": {"HSE06": 6.68, "DD-r²SCAN": 6.99, "HISS": 6.59}, "its_width_at_0_K_eV": {"HSE06": 0.68, "DD-r²SCAN": 0.77, "HISS": 0.76}, "doubts_on_the_cross_section": "In HSE06 the capture releases over three times its relaxation energy, where one vibration gives far too little, and other routes usually take over. An attractive centre often captures much faster through its hydrogen-like states.", "direct_multiphonon_cross_section_at_300_K_cm²": {"HSE06": "under 1e-24", "DD-r²SCAN": "under 1e-24", "HISS": "under 1e-24"}, "in_HSE06": {"coupling_eV_per_u½Å": 0.02, "coupling_taken_at": "F_i–H_i(+1)", "Sommerfeld_factor_at_300_K": 25.0}}, "hole_capture": {"reaction": "F_i–H_i(0) + h⁺ → F_i–H_i(+1)", "centre": "neutral", "energy_released_eV": {"HSE06": -0.1, "DD-r²SCAN": 1.45, "HISS": 0.34}, "barrier_rests_on_an_extended_curve_in": "HSE06, DD-r²SCAN and HISS", "barrier_on_the_curves_eV": {"HSE06": 0.31, "DD-r²SCAN": 0.0, "HISS": 0.26}, "Marcus's_barrier_eV": {"HSE06": 0.33, "DD-r²SCAN": 0.02, "HISS": 0.29}, "absorbed_light_that_frees_the_carrier_eV": {"HSE06": 1.14, "DD-r²SCAN": 3.59, "HISS": 2.38}, "doubts_on_the_cross_section": "A value over 1.0e-14 cm² passes what s-wave scattering allows at 300 K, so it only shows that the capture is very fast.", "direct_multiphonon_cross_section_at_300_K_cm²": {"HSE06": 1.8e-19, "DD-r²SCAN": 2.8e-14, "HISS": 3e-18}, "its_range_among_the_hybrids_in_decades": 5.2, "in_HSE06": {"coupling_eV_per_u½Å": 0.028, "coupling_taken_at": "F_i–H_i(+1)", "Sommerfeld_factor_at_300_K": 1.0, "coefficient_at_300_K_cm³_per_s": 1e-12, "cross_section_cm²": {"150 K": 1.5e-22, "450 K": 3e-18}, "its_activation_energy_near_300_K_eV": 0.21}}, "agreement_between_methods": {"the_level_lies": {"outside the gap": "HSE06", "in the gap's lower half": "DD-r²SCAN and HISS"}, "the_lower_barrier_on_the_curves_is": {"the hole's": "HSE06, DD-r²SCAN and HISS"}, "the_electron's_capture_is": {"inverted": "HSE06, DD-r²SCAN and HISS"}, "the_hole's_capture_is": {"not inverted": "HSE06, DD-r²SCAN and HISS"}, "range_of_λ_among_the_hybrids_as_percent_of_its_mean": 47}, "atoms_in_HSE06": {"orbital_that_takes_the_carrier": "By Löwdin's projections at x = 0.25 and one k-point, which can make like atoms differ, it has 36% on O5 (mostly p), 30% on O2 (mostly p) and 7% on O7 (mostly p), and 16% on the half of the atoms that is furthest from the defect.", "bonds_and_near_distances_that_change_most_Å_from_+1_to_0": ["O2–O5 2.38 → 2.61", "Si4–O5 1.685 → 1.610", "Si3–O2 1.654 → 1.593", "Si2–O5 1.663 → 1.616", "Si2–O3 1.586 → 1.616", "Si2–O4 1.575 → 1.603", "O7–Si5 1.635 → 1.608"], "columns": "atom | place at x = 0, in Å from the defect's middle | move to x = 1, in Å | moments at x = 0 and 1, in μB | Bader charges likewise", "nearest_atoms": ["F1 | -0.28 -2.00 0.93 | 0.02 0.15 0.06 | 0.01 0.00 | -0.88 -0.89", "H1 | 0.28 2.00 -0.93 | 0.04 0.03 -0.02 | 0.00 0.00 | 0.64 0.64", "O1 | -0.60 1.66 -0.73 | 0.05 -0.01 -0.04 | 0.00 0.00 | -1.46 -1.46", "Si1 | -0.33 -0.52 0.25 | 0.01 0.10 -0.01 | 0.00 0.00 | 3.36 3.36", "Si2 | -0.31 -4.30 1.89 | -0.08 -0.12 -0.04 | 0.01 0.00 | 3.35 3.35", "O2 | -1.61 -4.14 0.95 | 0.11 0.08 -0.19 | 0.34 0.00 | -1.39 -1.67", "O3 | -0.22 -3.31 3.13 | -0.05 -0.03 -0.08 | 0.01 0.00 | -1.66 -1.67", "O4 | 1.00 -4.51 1.04 | 0.02 -0.06 0.06 | 0.01 0.00 | -1.66 -1.68", "Si3 | -2.97 -4.27 0.01 | 0.07 0.04 0.00 | 0.01 0.00 | 3.35 3.35", "O5 | -0.81 -5.77 2.48 | 0.02 -0.06 0.04 | 0.42 0.00 | -1.31 -1.67", "O6 | -4.03 -4.81 1.07 | 0.07 0.05 0.03 | 0.03 0.00 | -1.65 -1.68", "Si4 | -1.82 -6.40 3.67 | 0.05 0.00 -0.01 | 0.01 0.00 | 3.34 3.35", "O7 | -0.82 -6.99 4.78 | -0.05 -0.01 0.09 | 0.06 0.00 | -1.63 -1.67", "Si5 | -0.34 -8.37 5.50 | -0.02 0.00 0.03 | 0.00 0.00 | 3.35 3.35"]}, "curves_in_HSE06": {"columns": "x | Q in u½Å | the cell's energy in eV above its own minimum, of F_i–H_i(+1) | of F_i–H_i(0). Brackets mark a point that the curve leaves out, as one charge's electrons are changing their state there or before it, and a dash one that wasn't obtained.", "points": ["-1.93 | -5.11 | 2.605 | 7.736", "-1.45 | -3.84 | 1.409 | 5.433", "-0.99 | -2.62 | 0.617 | 3.589", "-0.63 | -1.67 | 0.233 | 2.410", "0.00 | 0.00 | 0.000 | 0.907", "0.25 | 0.66 | 0.024 | 0.511", "0.50 | 1.32 | (0.075) | 0.228", "0.75 | 1.98 | (0.115) | 0.057", "1.00 | 2.64 | (0.138) | 0.000", "1.39 | 3.68 | (0.271) | 0.142", "1.80 | 4.76 | (0.704) | 0.605", "2.22 | 5.86 | (1.468) | 1.404", "2.65 | 6.99 | – | 2.603"]}, "repeats": {"HSE06_in_72_sites_at_one_k_point": {"note": "An atom ended 0.4 Å from its start. A relaxation energy is a rough one, from an extended curve.", "level_above_valence_band_eV": -0.06, "distance_u½Å": 3.66, "relaxation_energies_eV": [1.16, 1.67], "barriers_eV": {"electron": "over 2.5"}}, "HSE06_in_288_sites_at_one_k_point": {"note": "A relaxation energy is a rough one, from an extended curve.", "level_above_valence_band_eV": -0.07, "distance_u½Å": 2.9, "relaxation_energies_eV": [0.77, 1.35], "barriers_eV": {"electron": "over 2.5"}, "cross_sections_at_300_K_cm²": {"electron": "under 1e-24", "hole": 1.5e-18}}}, "host_crystal": {"primitive_cell_Å": ["4.9192 0.0000 0.0000", "-2.4596 4.2602 0.0000", "0.0000 0.0000 5.4160"], "supercell_matrix": [[-2, 1, 0], [-2, -3, 0], [2, 1, 2]], "nearest_image_Å": 13, "means_over_directions_in_r²SCAN": {"optical_permittivity": 2.4, "static_permittivity": 4.5, "mean_longitudinal_optical_phonon_meV": 124}, "masses_of_one_band_and_valley_in_HSE06": {"electron": {"density_of_states": 0.49, "harmonic_mean": 0.49}, "hole": {"density_of_states": 4.2, "harmonic_mean": 3.0}}}, "notes_on_the_results": {"notes_with_values_in_HSE06_unless_they_name_another_method": ["This F_i–H_i(+1) lies 0.23 eV above the lowest that was found at that charge, and so is metastable. The level between the two charges' lowest states is at 0.13 eV from the valence band's edge.", "In HSE06 the level lies outside the gap, so one of the two charges would give up its carrier to a band.", "In r²SCAN a carrier spread over the cell on relaxing, so there are no values.", "A level that involves a strongly relaxed state can depend on the cell. "]}, "run_times": ["HSE06 relaxation and search for lower electronic states in our DFT code, 4 runs (146 atoms): 21 to 39 s each on one H200.", "HSE06 in our DFT code: both charges' relaxations, the points of both curves, and the searches for lower electronic states, 3 runs (74 to 290 atoms): 97 to 394 s each on one H200.", "HSE06 relaxation of the perfect supercell, and band edges in the primitive cell, in our DFT code, 3 runs (72 to 288 atoms): 14 to 18 s each on one H200.", "HSE06 electron–phonon couplings with the band edges in our DFT code, 2 runs (146 to 290 atoms): 83 to 274 s each on one H200.", "DD-r²SCAN in our DFT code: both charges' relaxations, the points of both curves, and the searches for lower electronic states (146 atoms): 352 s on one H200.", "DD-r²SCAN relaxation of the perfect supercell, and band edges in the primitive cell, in our DFT code (144 atoms): 16 s on one H200.", "HISS in our DFT code: both charges' relaxations, the points of both curves, and the searches for lower electronic states (146 atoms): 253 s on one H200.", "HISS relaxation of the perfect supercell, and band edges in the primitive cell, in our DFT code (144 atoms): 24 s on one H200.", "r²SCAN in our DFT code: both charges' relaxations, the points of both curves, and the searches for lower electronic states (146 atoms): 290 s on 32 vCPUs (AMD EPYC).", "r²SCAN relaxation of the perfect supercell, and band edges in the primitive cell, in our DFT code (144 atoms): 10 s on 32 vCPUs (AMD EPYC)."]}